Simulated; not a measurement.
{"formula": "Ti3NiPd3As4", "space_group": "Pm", "property": "electric field gradients and quadrupole couplings", "method": {"name": "r²SCAN", "program": "our DFT code", "known_error": "In our tests on 74 crystals, 83 quadrupole couplings of various elements lay typically 10% from the measured ones, and within 25% four times in five, though small ones can be far off."}, "notes": ["The gradients are for atoms at rest. Vzz is the tensor's principal value of largest size. A coupling is the size of eQVzz/h, for the isotope's tabulated quadrupole moment Q (Stone, IAEA, INDC(NDS)-0833, 2021). A site's number counts its element's sites in the structure's order.", "The gradient at Ni is less sure than the known error says. In our repeats of gradients over 0.3 × 10²¹ V/m² that passed our other checks, our DFT code's and VASP's sizes differed by over a quarter at 17 of 48 sites of Ni and 12 of 44 of Ir, against 4% of all others."], "caution": "Some of these results are doubtful; see the notes after them.", "structure": {"cell": {"a": 6.306, "b": 3.757, "c": 7.504, "beta": 92.21}, "sites": [["Ti", "1a", 0, 0, 0], ["Ti", "1a", 0.495, 0, 0.1206], ["Ti", "1b", 0.5765, 0.5, 0.4926], ["Ni", "1b", 0.1862, 0.5, 0.2469], ["Pd", "1a", 0.3909, 0, 0.7387], ["Pd", "1a", 0.9001, 0, 0.379], ["Pd", "1b", 0.6745, 0.5, 0.8683], ["As", "1a", 0.2987, 0, 0.415], ["As", "1a", 0.8186, 0, 0.6917], ["As", "1b", 0.2668, 0.5, 0.9416], ["As", "1b", 0.7886, 0.5, 0.1854]], "relaxed_in": "r²SCAN", "starting_structure": "a calculated one from the Open Quantum Materials Database"}, "values": {"sites": {"Ti1": {"Vzz_1e21_V_per_m2": -1.36, "asymmetry": 0.08, "isotope": "49Ti", "quadrupole_coupling_size_MHz": 8.11, "highest_NQR_line_MHz": 1.74}, "Ti2": {"Vzz_1e21_V_per_m2": -1.45, "asymmetry": 0.25, "isotope": "49Ti", "quadrupole_coupling_size_MHz": 8.66, "highest_NQR_line_MHz": 1.84}, "Ti3": {"Vzz_1e21_V_per_m2": -2.25, "asymmetry": 0.94, "isotope": "49Ti", "quadrupole_coupling_size_MHz": 13.4, "highest_NQR_line_MHz": 2.6}, "Ni": {"Vzz_1e21_V_per_m2": 0.73, "asymmetry": 0.16, "isotope": "61Ni", "quadrupole_coupling_size_MHz": 2.87, "highest_NQR_line_MHz": 1.44}, "Pd1": {"Vzz_1e21_V_per_m2": null}, "Pd2": {"Vzz_1e21_V_per_m2": null}, "Pd3": {"Vzz_1e21_V_per_m2": null}, "As1": {"Vzz_1e21_V_per_m2": 3.52, "asymmetry": 0.28, "Vzz_axis": "towards a neighbouring Pd", "isotope": "75As", "quadrupole_coupling_size_MHz": 26.5, "highest_NQR_line_MHz": 13.4}, "As2": {"Vzz_1e21_V_per_m2": -13.3, "asymmetry": 0.75, "Vzz_axis": "towards a neighbouring Ti", "isotope": "75As", "quadrupole_coupling_size_MHz": 100, "highest_NQR_line_MHz": 54.7}, "As3": {"Vzz_1e21_V_per_m2": 8.58, "asymmetry": 0.05, "Vzz_axis": "towards a neighbouring Ni", "isotope": "75As", "quadrupole_coupling_size_MHz": 64.5, "highest_NQR_line_MHz": 32.3}, "As4": {"Vzz_1e21_V_per_m2": 4.59, "asymmetry": 0.16, "Vzz_axis": "at 19° to its shortest bond (to Pd)", "isotope": "75As", "quadrupole_coupling_size_MHz": 34.5, "highest_NQR_line_MHz": 17.3}}}, "ground_state": {"method": "r²SCAN", "program": "our DFT code", "energy_above_hull_meV_per_atom": 12, "magnetic_order": "none"}, "notes_on_the_results": {"notes": ["In 10²¹ V/m², Vzz comes out as −3.71 (asymmetry 0.23) at Pd1, −4.31 (asymmetry 0.29) at Pd2 and +2.24 (asymmetry 0.43) at Pd3. That isn't given as a value, since it's what is left of large parts that cancel, on which our codes have disagreed.", "By Löwdin's projections, As2's p orbital along the axis of Vzz holds 1.35 electrons, and the two across it 1.20 each on average; As3's p orbital along the axis of Vzz holds 1.25 electrons, and the two across it 1.32 each on average; As4's p orbital along the axis of Vzz holds 1.30 electrons, and the two across it 1.33 each on average. These counts move charge from anions to cations, so they compare only between sites with like neighbours, and to about 0.03 electron. In our tests an imbalance of under 0.2 electron followed the gradient poorly.", "At Ti1, Ti2, Ti3 and Ni, a coarser mesh of k-points may change the gradient by up to a quarter, or by 0.04 × 10²¹ V/m² where it is small.", "Where the asymmetry is near 1, Vzz's sign and axis say little."]}, "run_times": {"this_property": ["Our DFT code, r²SCAN single point with electric field gradients, 2 runs (11 atoms): 26 s (480 k-points) and 51 s (1,080 k-points) on 16 vCPUs (AMD EPYC).", "Our DFT code, r²SCAN single point (11 atoms, 480 k-points): 33 s on 16 vCPUs (AMD EPYC).", "Together these used 29 vCPU-minutes."]}}